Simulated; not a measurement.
{"formula": "BaCu2Ga", "space_group": "R-3m", "property": "surface energy and work function", "of": {"face": "(0 0 0 1)", "terminations": ["Ba, with Cu at 2.52 Å beneath it as cut", "Cu, with Ga at 0.32 Å beneath it as cut"]}, "method": {"name": "r²SCAN on a slab", "program": "dft", "known_error": "In our r²SCAN tests, work functions were 0.2 eV too low on average and up to 0.7 (37 faces of 16 crystals), and five elements' mean surface energies within 21% of measurement; compounds' are untested."}, "notes": ["The surface stress is rough: in our test on one face of a metal, it went from 0.8 to 1.9 N/m with the mesh and the thickness.", "The cut breaks 25.3 Ba–Cu (3.15 to 3.53 Å) and 18.9 Ba–Ga (3.76 Å) bonds per nm², for the two new faces together.", "The slab's two sides differ, so its energy and stress are their means, and any pair of numbers is in the order of the terminations.", "The slab is bare and stoichiometric. A learned potential (PET-OMat) chose its cut and starting positions, from which r²SCAN relaxed it, with its middle held. A reconstruction may have been missed, and no other thickness was tried."], "structure": {"cell": {"a": 4.276, "c": 17.022}, "sites": [["Ba", "3a", 0, 0, 0], ["Cu", "6c", 0, 0, 0.1852], ["Ga", "3b", 0, 0, 0.5]], "relaxed_in": "r²SCAN", "starting_structure": "a calculated one from the Materials Project", "slab": {"atoms": 12, "thickness_A": 17.0, "surface_cell": {"a": 4.28, "b": 4.28, "gamma": 120.0}}}, "values": {"mean_surface_energy_J_per_m2": 0.83, "work_function_eV": [2.72, 4.58], "mean_tensile_surface_stress_averaged_over_directions_N_per_m": 0.0, "outer_atoms_move_out_from_slab_middle_A": [{"Ba": -0.18}, {"Cu": -0.16}]}, "ground_state": {"method": "r²SCAN", "program": "dft", "energy_above_hull_meV_per_atom": 5, "magnetic_order": "none"}, "notes_on_the_results": {"notes": ["Another cut of this face gives 0.76 J/m²."]}, "run_times": {"this_property": ["The learned potential PET-OMat, first guess at the structure, which DFT may not use (4 atoms): 8 s on 4 vCPUs (AMD EPYC).", "The learned potential PET-OMat, screening and relaxations of candidate slabs, 3 runs (at most 112 atoms): from 31 s (1 face) to 3.1 min (13 faces) on 16 vCPUs, summing to 4.2 min.", "r²SCAN relaxation in a fixed cell, 5 runs (cell with vacuum): from 15 s (12 atoms, 81 k-points, 4 steps) to 72 s (32 atoms, 30 k-points, 6 steps) on 16 vCPUs (AMD EPYC), summing to 3.7 min.", "r²SCAN single point, 4 runs: from 38 s (12 atoms, 169 k-points, cell with vacuum) to 2.8 min (4 atoms, 3,042 k-points) on 4 vCPUs (AMD EPYC), summing to 6.4 min.", "r²SCAN single point, 6 runs: from 32 s (8 atoms, 1,134 k-points) to 68 s (32 atoms, 63 k-points, cell with vacuum) on 16 vCPUs (AMD EPYC), summing to 5.0 min.", "Together these used 3.9 vCPU-hours.", "These runs were for 5 cuts of its faces together."]}}